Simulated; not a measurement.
{"material": "amorphous Si oxynitride with 29% N", "nominal_atomic_percent": {"N": 18.44, "O": 45.15, "Si": 36.41}, "how_its_cells_were_made": "The learned potential PET-MAD-S 1.6 cooled 6 melts of about 98 atoms (starting temperature 4100 to 4400 K) at 90 to 96 K/ps, with its pressure corrected to DFT's, to 45% of their starting temperature, and then to 300 K in a few ps. VASP, in r²SCAN+rVV10 without spin, then relaxed each glass's atoms and volume at 0 K. Springs kept the hot anions from pairing. So fast a quench leaves more disorder than a real glass has, and the composition may really crystallise or unmix.", "cell": "Number 4 of 6. One cell's values scatter about the glass's.", "atoms_in_the_cell": {"N": 18, "O": 45, "Si": 36}, "structure": {"method": "A learned potential's quench, last relaxed in r²SCAN+rVV10 by our DFT code.", "cubic_cell_side_angstrom": 11.029, "positions_angstrom": {"N": [[9.65, 9.02, 2.45], [10.93, 6.27, 9.75], [7.33, 2.04, 4.04], [7.38, 8.36, 1.35], [6.14, 4.64, 9.19], [2.2, 3.4, 6.99], [8.74, 10.82, 0.37], [4.99, 8.31, 2.07], [3.61, 5.1, 3.01], [9.64, 6.54, 1.19], [10.58, 7.84, 7.45], [6.25, 8.85, 4.15], [10.94, 2.03, 8.19], [4.49, 10.41, 8.82], [7.1, 11.0, 5.19], [9.79, 0.08, 9.01], [6.73, 10.91, 2.39], [4.26, 1.27, 6.66]], "O": [[2.41, 2.01, 4.32], [6.0, 3.97, 2.39], [4.62, 0.78, 3.72], [4.08, 2.76, 9.04], [1.74, 8.59, 6.04], [1.55, 4.53, 4.47], [9.9, 8.7, 5.01], [3.49, 8.76, 4.24], [8.12, 6.65, 9.88], [2.28, 0.62, 2.09], [7.31, 9.82, 9.15], [0.17, 2.76, 5.7], [0.09, 10.49, 6.76], [3.62, 5.39, 5.97], [9.45, 2.54, 10.35], [1.79, 9.41, 8.51], [5.19, 6.59, 4.44], [9.62, 8.73, 10.56], [2.65, 10.6, 10.75], [7.68, 2.11, 1.15], [10.17, 5.41, 3.59], [3.53, 5.16, 8.76], [0.93, 9.63, 3.8], [6.03, 6.19, 0.39], [8.14, 6.95, 3.48], [9.1, 1.19, 6.41], [7.9, 8.64, 6.53], [1.64, 6.21, 7.47], [2.33, 0.93, 8.47], [1.67, 7.02, 3.78], [5.44, 9.57, 6.57], [0.7, 1.36, 10.87], [3.81, 2.61, 2.07], [10.69, 4.75, 7.51], [9.04, 6.35, 5.86], [6.13, 0.24, 10.87], [4.23, 4.28, 0.23], [9.67, 0.2, 4.07], [7.94, 4.51, 0.19], [1.03, 5.23, 1.92], [0.42, 10.16, 0.98], [7.83, 4.55, 4.38], [5.37, 3.89, 4.81], [5.41, 8.61, 10.5], [9.87, 3.73, 1.62]], "Si": [[10.53, 1.52, 9.77], [5.88, 7.72, 0.74], [8.81, 5.79, 4.37], [10.23, 0.64, 7.44], [0.79, 9.07, 7.24], [3.29, 1.47, 3.05], [1.92, 8.49, 4.44], [6.46, 9.25, 2.51], [2.79, 10.55, 9.15], [8.7, 7.62, 2.13], [10.43, 5.22, 1.99], [4.79, 10.88, 7.21], [7.01, 5.46, 10.28], [8.45, 0.95, 4.94], [10.32, 9.72, 3.86], [6.67, 3.59, 3.85], [6.78, 9.42, 5.63], [9.91, 9.73, 0.96], [2.82, 5.12, 7.34], [7.32, 0.55, 0.94], [4.43, 5.19, 4.58], [8.72, 3.21, 0.58], [3.31, 2.07, 7.81], [1.96, 5.51, 3.23], [5.81, 10.02, 9.86], [0.32, 3.33, 7.25], [9.62, 6.86, 10.5], [8.75, 10.1, 9.84], [0.14, 6.26, 8.14], [6.25, 0.68, 3.84], [4.83, 8.0, 3.74], [4.44, 4.08, 1.82], [9.33, 7.89, 6.28], [1.55, 0.24, 0.69], [4.61, 4.23, 9.61], [1.68, 3.12, 5.19]]}}, "density": {"method": "The volume that VASP's r²SCAN+rVV10 gave after the learned potential's quench.", "known_error": "It was 4% from the measured density (root mean square) in 45 oxide glasses and dense films.", "g_per_cm3": 2.45}, "thermal_conductivity": {"method": "Calculated by the harmonic theory of Allen and Feldman, in r²SCAN+rVV10 without spin, by our plane-wave PAW DFT code. That relaxed the cell's atoms again at its volume, to 0.003 eV/Å, and found its force constants by perturbation theory, at 500 eV and Γ. They were interpolated to 4×4×4 wavevectors, with the long-ranged forces of the Born charges. A mode's diffusivity sums its couplings to the others by the heat flux, and we gave that sum's delta function a Gaussian's standard deviation of 1.6 meV, which is four spacings of the lower half of the modes. The modes have Bose–Einstein statistics, and the structure is frozen at every temperature. Anharmonicity, the long free paths of sound waves, any electrons' heat and a film's interfaces are left out.", "known_error": "It usually reads low, and it failed its check on films. For about 55 bulk oxide glasses at room temperature, it gave a median 0.8 of the measured value, and 0.65 to 1.1 for eight in ten. About a quarter of those were measured as diffusivities, which we multiplied by our own heat capacities. For 19 oxide and nitride films the median was 0.8 too, but that range was 0.5 to 1.6, and it predicted the changes between one laboratory's films no better than assuming none. In–Zn and In–Ga–Zn oxides read 0.45 to 0.75, and no oxide of Hf or Zr could be checked. Other temperatures are nearly unchecked, and the cold values can be much lower still, as Si₃N₄'s was at 100 K.", "at_300_k_w_per_m_k": 1.02, "along_x_y_and_z_at_300_k_w_per_m_k": [1.04, 0.998, 1.04], "by_temperature_w_per_m_k": {"100 K": 0.454, "150 K": 0.668, "200 K": 0.823, "250 K": 0.937, "300 K": 1.02, "400 K": 1.14, "500 K": 1.22, "600 K": 1.27}}, "dielectric_response": {"method": "Perturbation theory in r²SCAN+rVV10 by our DFT code, on a shifted 2×2×2 mesh, with the ions' part from the harmonic modes at Γ. One soft mode can dominate that part in a cell.", "known_error": "These weren't themselves checked against measurements. In 356 oxide cells both constants were a median 2% above those of a method in VASP, whose static constant erred by about 25% against measured oxides. That one was 1.6 to 1.8 times too high for five of nine films with much La or Zr, and only 0.4 to 0.6 of the four highest measured constants, those of Nb₂O₅, SrTa₂O₆, LaLuO₃ and a bismuth borate.", "electronic_dielectric_constant": 2.61, "static_dielectric_constant": 4.85, "mean_born_charges_e": {"N": -2.01, "O": -1.75, "Si": 3.19}}, "run_times": ["r²SCAN+rVV10 relaxation, perturbation theory with a field and Allen–Feldman sums in our DFT code (99 atoms): 353 s on 16 vCPUs (AMD EPYC)."]}